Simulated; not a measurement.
{"formula": "In4SnS7", "space_group": "Pmn2_1", "property": "Mössbauer parameters", "of": {"nucleus": "119Sn"}, "method": {"name": "r²SCAN+rVV10", "program": "dft", "known_error": "In our tests its isomer shifts missed 27 measured ones by 0.12 mm/s on average, and its splittings were typically a quarter off, and too large for tin(II)."}, "notes": ["The parameters are for atoms at rest. Velocities are for the γ ray of 23.87 keV. The splitting has the sign of eQVzz, for the excited level's tabulated quadrupole moment Q of −132 mb (Stone, IAEA, INDC(NDS)-0833, 2021).", "The isomer shift is against CaSnO₃ or SnO₂, from the density at the nucleus by a straight line that is fitted to the measured shifts of 27 sites. How well it ranks similar crystals hasn't been tested.", "Spin–orbit coupling is left out, which can move the gradients at and beside In and Sn. In our tests it moved some heavy elements' by next to nothing, and Bi's in Bi₂Se₃ by over half.", "The remaining notes are on the crystal's structure and ground state.", "The gap in r²SCAN+rVV10 is typically 20 to 30% too narrow, by our tests."], "caution": "The crystal's structure or ground state is in some doubt; see the notes after the results.", "values": {"sites": {"Sn": {"isomer_shift_mm_per_s": 3.54, "quadrupole_splitting_mm_per_s": 1.15, "Vzz_1e21_V_per_m2": -13.8, "asymmetry": 0.2, "Vzz_axis": "at 49° to its shortest bond (to S)"}}}, "structure": {"cell": {"a": 16.201, "b": 6.388, "c": 6.365}, "sites": [["In", "4b", 0.1181, 0.1735, 0], ["In", "4b", 0.2484, 0.3242, 0.4711], ["Sn", "2a", 0, 0.6841, 0.6257], ["S", "2a", 0, 0.3054, 0.799], ["S", "4b", 0.1073, 0.7898, 0.9241], ["S", "4b", 0.1133, 0.2015, 0.3788], ["S", "4b", 0.2456, 0.7041, 0.3708]], "relaxed_in": "r²SCAN+rVV10", "starting_structure": "a calculated one from the Alexandria database"}, "ground_state": {"method": "r²SCAN+rVV10", "program": "dft", "energy_above_hull_meV_per_atom": 107, "magnetic_order": "none"}, "notes_on_the_results": {"notes": ["By Löwdin's projections, Sn's valence shell holds 1.85 s and 1.52 p electrons, of which the p orbital along the axis of Vzz holds 0.64 electrons, and the two across it 0.44 each on average. These counts move charge from anions to cations, so they compare only between sites with like neighbours, and to about 0.03 electron. In our tests an imbalance of under 0.2 electron followed the gradient poorly. In a few test crystals an s electron was worth about +3.6 mm/s of shift, and a p electron −0.4.", "The remaining notes are on the crystal's structure and ground state.", "Another structure of this formula, one built by analogy with a form of Ga₄SnS₇, in space group Pc, lies 41 meV per atom below the crystal."]}, "run_times": {"this_property": ["r²SCAN+rVV10 single point with electric field gradients (24 atoms, 60 k-points): 21 s on 16 vCPUs (Intel Xeon).", "r²SCAN+rVV10 single point (24 atoms, 60 k-points): 32 s on 16 vCPUs (AMD EPYC).", "Together these used 14 vCPU-minutes."]}}